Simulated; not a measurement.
{"formula": "TaS2", "space_group": "P6_3/mmc", "property": "plasma frequency and Fermi velocity", "method": {"name": "r²SCAN+rVV10", "program": "The DFT code and BoltzTraP2 26.3.1", "known_error": "In our tests on 28 metals, its plasma frequencies missed the measured ones by 13% in the median and were mostly too high, most of all in the magnets Fe and FeSn, at 1.7 and 2.6 times the measured."}, "notes": ["BoltzTraP2 interpolated the bands from 320 irreducible k-points. The sums over the Fermi surface are at 300 K, without spin–orbit coupling. The plasma frequency is Drude's, unscreened. All electrons are taken to have one mean free path λ, which isn't calculated. Correlations that make electrons heavier are left out.", "These are the figures of the magnetic order that is given, and can change much with that order.", "The remaining notes are on the crystal's structure and ground state.", "The magnetic orders were compared without spin–orbit coupling, which is strong on Ta, and can change which is lowest."], "caution": "The crystal's structure or ground state is in some doubt; see the notes after the results.", "structure": {"cell": {"a": 3.326, "c": 13.351}, "sites": [["Ta", "2c", "1/3", "2/3", 0.25], ["S", "4e", 0, 0, 0.1334]], "relaxed_in": "r²SCAN+rVV10", "starting_structure": "a calculated one from the Materials Project"}, "values": {"plasma_frequency_eV": 2.13, "rms_fermi_velocity_1e5_m_per_s": 2.54, "resistivity_times_mean_free_path_1e-16_ohm_m2": 31.0, "lowest_plasma_frequency_eV": 0.78, "highest_plasma_frequency_eV": 2.55, "resistivity_times_mean_free_path_along_best_axis_1e-16_ohm_m2": 21.6, "resistivity_times_mean_free_path_along_worst_axis_1e-16_ohm_m2": 240, "spin_polarisation_of_current_percent": 15}, "measured": ["Measured: plasma energy 2.98 eV (roughly, in the basal plane, from the integrated optical conductivity, on a single crystal)."], "ground_state": {"method": "r²SCAN+rVV10", "program": "dft", "energy_above_hull_meV_per_atom": 26, "magnetic_order": "ferromagnetic", "kind_of_order_is_decided_in_this_method": false}, "notes_on_the_results": {"notes": ["The plasma frequency is 2.55 eV in the ab plane and 0.78 along c, with a root mean square of 2.13.", "The resistivity times λ is 21.6 × 10⁻¹⁶ Ω m² in the ab plane and 240 along c, with a harmonic mean of 31.0.", "The mean plasma frequency is 1.61 eV for the majority spin and 1.39 eV for the minority spin, which add in squares. In these sums the two spins have 0.13 and 0.44 states per eV and atom, with root-mean-square velocities of 4.07 and 1.88 × 10⁵ m/s. With one relaxation time, the current's spin polarisation is 15%, in favour of the majority spin.", "The remaining notes are on the crystal's structure and ground state.", "The crystal's relaxation moved far from the starting structure.", "The crystal lies 26 meV per atom above another structure of this formula, a measured one (COD 9007815) in space group P6_3/mmc too but with its atoms arranged differently.", "The magnetic order is undecided, since the lowest states are too close to rank with confidence. DFT often gives a metal weak moments that the real one lacks, so this one's may not be real.", "Spin–orbit coupling takes the ground state's largest spin moment from 0.31 to 0.18 μB."]}, "run_times": {"this_property": ["r²SCAN+rVV10 single point with band energies, 5 runs (6 atoms, 900 k-points, spin-polarised): from 18 s (bands at 72 k-points) to 21 s (bands at 320 k-points) on 16 vCPUs (AMD EPYC), summing to 98 s.", "BoltzTraP2, band interpolation and Boltzmann transport, 3 runs (6 atoms, 4 bands): from 2 s (132 irreducible k-points) to 3 s (72 irreducible k-points) on 4 vCPUs (AMD EPYC), summing to 7 s.", "Together these used 27 vCPU-minutes."]}}